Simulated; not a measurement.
{"formula": "Pd8Ge", "space_group": "I4/mmm", "property": "electron–phonon coupling and superconductivity", "method": {"name": "An attempt at harmonic phonons and their coupling to the electrons by linear response in r²SCAN, without spin–orbit coupling", "program": "dft", "known_error": "In our tests, several metals that have been made had an imaginary phonon in PBEsol, and of the 48 that didn't, three had one in r²SCAN."}, "structure": {"cell": {"a": 8.233, "c": 3.933}, "sites": [["Pd", "8h", 0.3361, 0.3361, 0], ["Pd", "8i", 0.3305, 0, 0], ["Ge", "2a", 0, 0, 0]], "relaxed_in": "r²SCAN", "starting_structure": "a calculated one from the Alexandria database"}, "values": {"electron_phonon_coupling_lambda": null, "superconducting_temperature_K": null}, "ground_state": {"method": "r²SCAN", "program": "dft", "energy_above_hull_meV_per_atom": 42, "magnetic_order": "none"}, "notes_on_the_results": {"notes": ["No value is given. In r²SCAN it has an imaginary harmonic phonon, of 4.3i meV at q = (1, 0, 0) in the reciprocal axes of the cell that is given. The crystal may distort, or be held by its atoms' own motion, or the functional may be wrong. A mode this small can also come from too few k-points. In that phonon, Pd has 100% of the atoms' mean square displacement. That displacement is 100% in the plane of a and b. Of the mean square motion between Pd and its nearest neighbours (Pd and Ge), 11% is along the bonds and the rest across them. There were 2 runs, in which the phonons' mesh, the k-points and the Fermi surface's mesh stood for supercells of the following widths. At 12, 35 and 87 Å, a calculated phonon was imaginary, at 0.8i meV. At 16, 33 and 99 Å, a calculated phonon was imaginary, at 4.3i meV."]}, "run_times": {"this_property": ["r²SCAN single point, 2 runs (9 atoms): 5 s (81 k-points) and 14 s (648 k-points) on 4 vCPUs.", "r²SCAN relaxation (9 atoms, 320 k-points, 3 steps): 14 s on 4 vCPUs (Intel Xeon 6975P-C).", "r²SCAN DFPT electron–phonon coupling with its ground state, Boltzmann resistivity and Eliashberg equations, completed despite an imaginary phonon (9 atoms, 9×9×9 k-mesh, 3×3×3 q-mesh, 22×22×22 fine k- and q-mesh): 75 min on 60 vCPUs (Intel Xeon).", "r²SCAN DFPT electron–phonon coupling with its ground state, Boltzmann resistivity and Eliashberg equations, stopped early after an imaginary phonon (9 atoms, 192 k-points, 24-point q-mesh): 2.6 min on 60 vCPUs (Intel Xeon).", "Together these used 78 vCPU-hours."]}}